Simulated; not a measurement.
{"step": "Mo(acac)3* → Mo(CH3C(O)CC(CH3)O)(acac)2* + H*", "covered_by": "C2H5*, 6 in the cell, or 3.4 a nm²", "abbreviations": {"acac": "acetylacetonate, C5H7O2"}, "face": "Mo(110)", "about": "Part of a network of reactions for the thermal atomic layer deposition of Mo on itself. The slab was cut from the crystal at rev-vdW-DF2's lattice (a = 3.149 Å), and is 6.7 Å thick, with its lowest 50% of atoms held. In rev-vdW-DF2's tests of this slab with Cl, CO and an adatom, a finer k-mesh than the energies' moved an energy of adsorption by up to 0.03 eV (1.5%), a wider cell (where the site was the same) by 0.02 eV (0.8%), and more held layers by 0.02 eV (0.9%), where the percentages are of those energies' mean size. ", "method": "Plane-wave PAW DFT in our DFT code. rev-vdW-DF2 made the structures and vibrations, from starts that learned potentials proposed, and r²SCAN+rVV10, optB88-vdW and RPBE are single points on those structures. optB88-vdW is close kin to rev-vdW-DF2, so their agreement shows little. RPBE has no dispersion, so it binds large fragments too weakly, to the slab and to each other. A star marks what is adsorbed. Energies are electronic, with no zero-point energy unless they say so. PET-MAD ran with D3 dispersion. The slab is Mo100, with its lowest 50 atoms held, in a cell of 1.75 nm² by 27.5 Å, with a dipole correction. Its k-mesh is 2×2 shifted for structures and 3×3 for energies, which are extrapolated from a Gaussian smearing of 0.2 eV. Each energy had a search for lower electronic states. rev-vdW-DF2's also tested for a magnet, and the other methods have spin only where it found one. In a bond or a structure the slab's atoms are marked (s) and the layer's (l), and z is from the slab's highest atom under the layer alone. Atoms count as bonded within 1.22 times the sum of their covalent radii plus 0.1 Å, and hollows of different stacking aren't told apart. Wavenumbers are with the slab held still, so by the reduced mass the stretch of a bond to one of its atoms is too low, by up to about half where that atom is much the lighter. The layer is held still too, so the stretch of a heavy atom's bond to one of its light atoms can be several times too low. The layer's copies are spectators, and whatever the equation names is added to them. Every structure has that same count, which stay whole on the slab but are arranged anew, and its energy is taken against the layer alone, as its own search arranged it, which needn't be the lowest way. What is added can squeeze the spectators into the rest of a small cell, which can cost more than on a wide face at this coverage. Only a metal atom that is added, bare or in a complex, may bond to spectators, and not if one of its ligands is their like. Any other bond to one counts as another species, and so as another step. Whether such a layer would form, or last at a process's temperature, isn't tested here. Each reactant and product is at its lowest found, in a cell of its own with the whole layer. But Mo(acac)3* was sought by landing the free molecule, so a lower form may lie behind a barrier. A path may pass through such a form, and the values still count from the given one.", "the_layer_alone_in_rev-vdW-DF2": {"copies_by_their_bonds": {"C to 1 Mo; C to 3 Mo; H to 1 Mo": 3, "C to 1 Mo; C to 3 Mo; H to 1 Mo (×2)": 2, "C to 1 Mo; C to 3 Mo; H to 1 Mo (×3)": 1}}, "search": "The learned potential PET-MAD began 18 scans and 40 guesses with the bonds half made, tried tops in 64 further arrangements of the spectators, and refined the lowest. A further search put DFT's top on the clean face among the spectators. DFT tried only the lowest few paths, and a lower one may exist. Moves between sites, of the spectators too, are taken to be faster than the step.", "known_errors": ["Against 15 barriers of small molecules on Ru, Rh, Ir and NiAl, derived from measurements (three are those of functionals that match molecular beams, one of them RPBE), the mean absolute error was 0.41 eV (46% of the mean size) in rev-vdW-DF2, 0.50 (55%) in r²SCAN+rVV10, 0.35 (39%) in optB88-vdW and 0.16 (18%) in RPBE. On average rev-vdW-DF2 put the 7 from the gas 0.56 eV (77%) too low, the 5 splittings on the surface 0.29 eV (31%) too low and the 3 recombinations 0.28 eV (22%) too high. In rev-vdW-DF2, 29 differences between them of over 0.2 eV (0.87 on average) were 58% off, and 86% had the right sign. So rev-vdW-DF2 missed our pass mark (0.2 eV and 25%, with differences under 50% off and 85% right in sign). RPBE met it. Trends between faces are barely tested. No measured case had a halogen, a precursor or a large ligand, or was on Mo or a silicide.", "In all 26 whole reactions that were checked against tabulated enthalpies (of metal halides, carbonyls and RuO₄), all four methods put the way from the gaseous precursor to the film too far uphill, by a mean 1.6 to 1.9 eV a molecule (47% to 57% of the mean size). Their spread doesn't show this error, and how it's shared among the steps is unknown.", "That check is of clean faces. Among spectators only two values were checked, water's binding among O on Ru and CO's barrier to burning among O on Rh (with 0.44 of a layer, against the measured 0.5), and the mean absolute error was 0.18 eV (20% of the mean size) in rev-vdW-DF2, 0.33 (37%) in r²SCAN+rVV10, 0.18 (21%) in optB88-vdW and 0.27 (30%) in RPBE. These are too few for a pass.", "A lower arrangement may exist. A fragment that is no step's reactant has seldom had such a start.", "Of 161 random states and tops on covered faces, a search twice as long from another seed found one lower by over 0.1 eV for 29 (18%), by 1.12 eV at most, and only a higher one for 25. It found one for 1 of the 2 that had none.", "In 14 random cases with no spin in the narrower cells, VASP's r²SCAN+rVV10 gave the saddles' heights over their two ends within 0.008 eV of this program's on average (1.0% of their mean size), and 0.04 eV at worst."], "outcome": "The top is a saddle that was converged on DFT's forces, with a negative curvature along its mode. DFT relaxations from its two sides gave the structures before and after it. Those could stop at 0.05 eV/Å, so either may be a shelf and no true minimum.", "top_above_the_reactants_eV": {"covered": {"rev-vdW-DF2": 0.21, "r²SCAN+rVV10": 0.22, "optB88-vdW": 0.21, "RPBE": 0.16, "range": "0.06 eV, 30% of their mean size (0.01 eV without RPBE)"}, "clean": {"rev-vdW-DF2": 0.64, "r²SCAN+rVV10": 0.88, "optB88-vdW": 0.65, "RPBE": 0.63}}, "top_above_the_free_molecule_eV": {"covered": {"rev-vdW-DF2": -3.65, "r²SCAN+rVV10": -3.83, "optB88-vdW": -3.73, "RPBE": 2.32, "range": "6.15 eV, 182% of their mean size (0.18 eV without RPBE)", "signs": "differ, but only by RPBE's"}, "clean": {"rev-vdW-DF2": -6.19, "r²SCAN+rVV10": -6.41, "optB88-vdW": -5.86, "RPBE": -1.36}}, "rise_of_the_top_from_the_clean_face_eV": {"rev-vdW-DF2": 2.54, "r²SCAN+rVV10": 2.58, "optB88-vdW": 2.13, "RPBE": 3.68, "range": "1.55 eV, 57% of their mean size (0.45 eV without RPBE)", "signs": "agree"}, "entrance": "PET-MAD pressed the molecule through the layer onto the slab and lifted it off in several ways, and DFT relaxed only the highest point of the lowest one or two, with the height of its centre held and springs that keep its bonds from stretching far, which can raise it. A point whose layer then moved by over 0.8 Å is passed over, so the easiest way in may be lower. It lay 4.6 Å from the slab, and at -0.39 eV against the free molecule in rev-vdW-DF2. So no clear barrier over the gas was seen, but the potential may hide one further in.", "rates": {"about": "By transition-state theory, at kT/h over the highest in free energy of the top and the two sides, with no tunnelling, diffusion or count of equivalent paths. Where two fragments meet, a constant is per site, and is to be multiplied by both coverages. The adsorbate's atoms vibrate harmonically on a rigid slab, with imaginary modes and those under 50 cm⁻¹ raised to that, which understates the entropy of what is loosely bound. They leave out the layer's own vibrations and the entropy of its arrangements. The products apart have no energy here, so no rise to them is counted.", "°C": [200, 300, 400], "forward": {"rev-vdW-DF2_zero_point_change_to_the_top_eV": -0.12, "rev-vdW-DF2_prefactor_over_the_top_at_300_°C_per_s": "1.2e+13", "log10_rate_constant_per_s": {"rev-vdW-DF2": [12.0, 12.3, 12.4], "r²SCAN+rVV10": [11.9, 12.2, 12.4], "optB88-vdW": [12.0, 12.3, 12.5], "RPBE": [12.6, 12.7, 12.9], "range": [0.7, 0.5, 0.5], "range_without_RPBE": [0.1, 0.1, 0.1]}}, "from_the_gas": {"about": "Of an ideal gas that is trapped at every collision, and then either leaves or takes this step, on 15 sites a nm². It assumes a free way to where the path begins, which may be a ready hole in the layer, so the real chance may be orders of magnitude lower.", "collisions_per_site_and_s_at_10_Pa": [4100.0, 3700.0, 3400.0], "log10_chance_per_collision_if_the_way_in_is_free": {"rev-vdW-DF2": [0.0, 0.0, 0.0], "r²SCAN+rVV10": [0.0, 0.0, 0.0], "optB88-vdW": [0.0, 0.0, 0.0], "RPBE": [-34.8, -30.9, -28.0], "range": [34.8, 30.9, 28.0], "range_without_RPBE": [0.0, 0.0, 0.0]}}}, "in_rev-vdW-DF2": {"apart": {"Mo(acac)3*": "Mo to 4 Mo; C to 1 Mo (×5); H to 1 Mo (×2); C to 3 Mo; O to 1 Mo (×4); O to 2 Mo; C to 2 Mo"}, "along_the_path": {"before": {"eV_against_the_top_on_the_structures_mesh": -0.21, "parting_C22–H23_Å": 1.16, "bonded": "Mo to 4 Mo; C to 1 Mo (×5); H to 1 Mo (×2); C to 3 Mo; O to 1 Mo (×4); O to 2 Mo; C to 2 Mo"}, "top": {"eV_against_the_top_on_the_structures_mesh": 0.0, "parting_C22–H23_Å": 1.53, "bonded": "Mo to 4 Mo; C to 1 Mo (×3); H to 1 Mo (×2); C to 3 Mo; O to 1 Mo (×4); C to 2 Mo (×2); O to 2 Mo"}, "after": {"eV_against_the_top_on_the_structures_mesh": -1.18, "parting_C22–H23_Å": 3.08, "bonded": "Mo to 4 Mo; C to 1 Mo (×3); H to 1 Mo; C to 3 Mo; O to 1 Mo (×4); C to 2 Mo (×2); O to 2 Mo; H to 3 Mo"}}, "at_the_top": {"bonds_to_the_slab_Å": {"Mo1–Mo(s)": [2.58, 2.66, 2.95, 2.98], "C2–Mo(s)": [2.67], "H3–Mo(s)": [2.08], "C6–Mo(s)": [2.55, 2.61, 2.64], "O7–Mo(s)": [2.1], "C8–Mo(s)": [2.24], "C10–Mo(s)": [2.42, 2.7], "O15–Mo(s)": [2.12], "C20–Mo(s)": [2.32], "O21–Mo(s)": [2.14, 2.16], "C22–Mo(s)": [2.25, 2.28], "H23–Mo(s)": [1.8], "O29–Mo(s)": [2.15], "O43–Mo(s)": [2.31]}, "own_bonds_Å": {"C2–C6": 1.51, "Mo1–O7": 2.12, "C6–O7": 1.41, "C6–C8": 1.45, "C8–C10": 1.43, "C10–C11": 1.51, "Mo1–O15": 2.07, "C10–O15": 1.4, "C16–C20": 1.52, "C20–O21": 1.4, "C20–C22": 1.48, "C22–C24": 1.41, "C24–C25": 1.5, "Mo1–O29": 2.11, "C24–O29": 1.34, "C30–C34": 1.5, "Mo1–O35": 2.1, "C34–O35": 1.29, "C34–C36": 1.41, "C36–C38": 1.4, "C38–C39": 1.5, "Mo1–O43": 2.08, "C38–O43": 1.32}, "bader_charge_e": -3.11, "bader_charges_e": {"Mo1": 1.38, "C2": -0.01, "C6": 0.27, "O7": -1.08, "C8": -0.18, "C10": 0.28, "C11": -0.01, "O15": -1.1, "C16": 0.03, "C20": 0.3, "O21": -1.1, "C22": -0.37, "C24": 0.53, "C25": 0.03, "O29": -1.15, "C30": 0.02, "C34": 0.74, "O35": -1.14, "C36": -0.06, "C38": 0.63, "C39": 0.0, "O43": -1.16}, "work_function_eV": {"the_layer_alone": 3.22, "with_it": 3.11}, "wavenumbers_cm-1": "971i 50 73 95 105 107 114 123 137 149 165 171 173 174 181 194 209 218 228 233 246 250 257 263 266 268 274 279 293 294 298 312 313 329 336 341 391 397 399 422 426 453 464 480 482 510 521 542 559 568 593 604 616 619 635 657 672 772 795 798 833 860 911 921 939 957 979 984 988 989 998 999 1007 1009 1024 1047 1051 1088 1127 1173 1193 1194 1204 1234 1255 1323 1336 1339 1345 1348 1350 1354 1360 1382 1388 1398 1403 1412 1417 1422 1424 1430 1444 1451 1462 1466 1506 1507 1643 2494 2617 2897 2900 2920 2928 2937 2938 2962 2986 2991 2994 2996 3017 3028 3039 3052 3059 3082 3085", "to_the_nearest_spectators_Å": ["H9–H(l) 1.90", "H42–H(l) 2.21", "C20–H(l) 2.28"], "structure_Å": "Mo1 0.00 0.00 1.95; C2 -2.61 3.51 2.58; H3 -3.26 4.15 1.90; H4 -2.27 4.24 3.33; H5 -3.27 2.77 3.06; C6 -1.43 2.80 1.95; O7 -1.59 1.40 2.01; C8 -0.16 3.43 2.24; H9 -0.20 4.32 2.87; C10 1.15 2.92 1.95; C11 2.31 3.60 2.63; H12 2.61 2.99 3.51; H13 3.25 3.66 2.01; H14 2.05 4.61 2.94; O15 1.39 1.54 1.88; C16 -1.80 -5.86 3.55; H17 -0.87 -5.83 4.15; H18 -2.24 -6.85 3.70; H19 -2.49 -5.12 3.98; C20 -1.47 -5.52 2.11; O21 -0.43 -6.32 1.62; C22 -1.47 -4.09 1.71; H23 -2.91 -3.59 1.69; C24 -0.82 -3.07 2.43; C25 -0.16 -3.26 3.76; H26 0.53 -4.12 3.76; H27 0.39 -2.36 4.06; H28 -0.92 -3.44 4.54; O29 -1.08 -1.80 2.06; C30 0.85 1.04 6.12; H31 -0.08 0.75 6.62; H32 1.70 0.86 6.79; H33 0.78 2.12 5.91; C34 0.97 0.30 4.81; O35 -0.03 0.42 4.01; C36 2.11 -0.49 4.55; H37 2.83 -0.60 5.36; C38 2.38 -1.25 3.41; C39 3.44 -2.30 3.48; H40 4.32 -1.95 4.05; H41 3.04 -3.19 4.01; H42 3.74 -2.63 2.48; O43 1.68 -1.18 2.29; Mo(s) -1.84 1.14 -0.06; Mo(s) -1.03 -1.41 -0.05; Mo(s) 0.91 1.18 -0.15; Mo(s) 1.72 -1.44 0.00; Mo(s) -2.78 3.72 -0.08; Mo(s) -0.07 3.78 0.03; Mo(s) 2.67 3.71 -0.13; Mo(s) -1.95 -6.63 0.13; Mo(s) 0.84 -6.58 -0.08; Mo(s) -2.82 -3.94 -0.07; Mo(s) -0.09 -3.96 -0.10; H(l) -0.16 6.22 3.02; H(l) 5.72 -3.38 1.86; H(l) -2.57 -7.52 1.97"}}, "notes": ["In RPBE the reactant lies above the free molecule at this structure, so barriers and rates from that state mean little there."], "run_times": ["a search for a fragment's layers with the learned potential PET-MAD (233 atoms): 8,988 s on 16 vCPUs (AMD EPYC).", "anneals by molecular dynamics, and relaxations with a learned potential, and not DFT (142 atoms): 58 s on one shared H100.", "relaxations with a learned potential, and not DFT (142 atoms): 1 s on one shared H100.", "rev-vdW-DF2 relaxation of a slab in our DFT code, 4 runs (142 atoms): 191 to 238 s each on 16 vCPUs (AMD EPYC).", "rev-vdW-DF2 single point on a slab in our DFT code, with a search for lower electronic states, 2 runs (142 atoms): 90 to 806 s each on 16 vCPUs (AMD EPYC).", "a search for a fragment's poses with the learned potential PET-MAD (143 atoms): 2,936 s on 16 vCPUs (AMD EPYC).", "a search for a step's saddles with the learned potential PET-MAD, 3 runs (143 to 185 atoms): 2,198 to 3,774 s each on 16 vCPUs (AMD EPYC).", "a search for a fragment's poses among spectators with the learned potential PET-MAD (185 atoms): 3,606 s on 16 vCPUs (AMD EPYC).", "rev-vdW-DF2 search for a saddle and its ends in our DFT code, with the learned potential PET-MAD choosing the steps, 3 runs (185 atoms): 2,803 to 3,621 s each on 16 vCPUs (AMD EPYC, Intel Xeon).", "a run of our DFT code that needed more memory, 2 runs (142 to 185 atoms): 342 to 438 s each on 16 vCPUs (AMD EPYC, Intel Xeon).", "rev-vdW-DF2 single point on a slab in our DFT code, with a search for lower electronic states, 2 runs (142 to 185 atoms): 515 to 542 s each on 32 vCPUs (AMD EPYC).", "r²SCAN+rVV10 single point on a slab in our DFT code, with a search for lower electronic states, 2 runs (142 to 185 atoms): 502 to 566 s each on 16 vCPUs (AMD EPYC, Intel Xeon).", "optB88-vdW single point on a slab in our DFT code, with a search for lower electronic states, 2 runs (142 to 185 atoms): 176 to 338 s each on 16 vCPUs (AMD EPYC, Intel Xeon).", "RPBE single point on a slab in our DFT code, with a search for lower electronic states, 2 runs (142 to 185 atoms): 120 to 180 s each on 16 vCPUs (AMD EPYC, Intel Xeon).", "rev-vdW-DF2 force constants of an adsorbate by finite differences in our DFT code, 8 runs (185 atoms): 1,443 to 2,914 s each on 16 vCPUs (AMD EPYC, Intel Xeon)."]}